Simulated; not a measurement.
{"formula": "ScPdSb", "space_group": "F-43m", "property": "Bader charges", "method": {"name": "r²SCAN, with Bader's analysis of the density", "program": "our DFT code", "known_error": "In our tests on over 100 crystals, our DFT code's and VASP's mean charges of an element differed by 0.01 e in the median, and by about 0.3 e at most, in perchlorates, where our DFT code's match a calculation with all the electrons."}, "notes": ["A Bader charge is not an oxidation state: in a salt it's usually smaller, and in an alloy it also counts how the atoms share the space.", "Our own script averages the atoms' charges, and gives any maximum of the density on a bond between two like atoms of a non-metal or metalloid to those atoms.", "The values leave out spin–orbit coupling."], "caution": "The crystal's structure or ground state is in some doubt; see the notes after the results.", "values": {"mean_charges_e": {"Sc": 1.63, "Pd": -1.14, "Sb": -0.49}, "mean_basin_volumes_Å3": {"Sc": 11.7, "Pd": 22.8, "Sb": 29.3}}, "structure": {"cell": {"a": 6.342}, "sites": [["Sc", "4a", 0, 0, 0], ["Pd", "4c", 0.25, 0.25, 0.25], ["Sb", "4b", 0.5, 0.5, 0.5]], "relaxed_in": "r²SCAN", "starting_structure": "a calculated one from the Materials Project"}, "ground_state": {"method": "r²SCAN", "program": "our DFT code", "energy_above_hull_meV_per_atom": 0, "magnetic_order": "none"}, "notes_on_the_results": {"notes": ["The remaining notes are on the crystal's structure and ground state.", "Without spin–orbit coupling, a narrow gap in r²SCAN of a compound of Sb, Te, Hg or Tl can be too wide as well as too narrow."]}, "run_times": {"this_property": ["Our DFT code, r²SCAN single point with Bader charges (3 atoms, 9×9×9 k-mesh): 6 s on 4 vCPUs (Intel Xeon)."]}}